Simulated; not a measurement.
{"formula": "Na2NiGaF7", "space_group": "Imma", "property": "Bader charges", "method": {"name": "r²SCAN+U (U = 2.4 eV on Ni), with Bader's analysis of the density", "program": "our DFT code", "known_error": "In our tests on over 100 crystals, our DFT code's and VASP's mean charges of an element differed by 0.01 e in the median, and by about 0.3 e at most, in perchlorates, where our DFT code's match a calculation with all the electrons."}, "notes": ["A Bader charge is not an oxidation state: in a salt it's usually smaller, and in an alloy it also counts how the atoms share the space.", "Our own script averages the atoms' charges, and gives any maximum of the density on a bond between two like atoms of a non-metal or metalloid to those atoms.", "The remaining notes are on the crystal's structure and ground state.", "In our tests on five chlorides and bromides, the gap in r²SCAN with a U was up to 1.5 eV too narrow. We have tested no fluoride, whose gap may be several eV too narrow.", "r²SCAN+U can choose the wrong magnetic order, or give one to a crystal that really has none."], "structure": {"cell": {"a": 7.131, "b": 10.194, "c": 7.409}, "sites": [["Na", "4a", 0, 0, 0], ["Na", "4c", 0.25, 0.25, 0.25], ["Ni", "4d", 0.25, 0.25, 0.75], ["Ga", "4b", 0, 0, 0.5], ["F", "4e", 0, 0.25, 0.8609], ["F", "8h", 0, 0.0881, 0.2721], ["F", "16j", 0.196, 0.115, 0.563]], "relaxed_in": "r²SCAN+U (U = 2.4 eV on Ni)", "starting_structure": "a calculated one from the Materials Project"}, "values": {"mean_charges_e": {"Na": 0.92, "Ni": 1.5, "Ga": 2.2, "F": -0.79}, "mean_basin_volumes_Å3": {"Na": 8.9, "Ni": 8.6, "Ga": 6.5, "F": 14.5}}, "ground_state": {"method": "r²SCAN+U", "program": "our DFT code", "energy_above_hull_meV_per_atom": 3, "magnetic_order": "antiferromagnetic"}, "run_times": {"this_property": ["Our DFT code, r²SCAN+U single point with Bader charges (22 atoms, 144 k-points, spin-polarised): 35 s on 16 vCPUs (AMD EPYC)."]}}